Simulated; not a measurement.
{"formula": "LiBa3TcO6", "space_group": "C2/c", "property": "refractive index and optical absorption", "method": {"name": "r²SCAN by independent particles, moved to HSE06's gap, without excitons, local fields, phonons or spin–orbit coupling", "program": "dft", "known_error": "We have no test on magnets, and in our tests on 54 other crystals with direct gaps over 1.2 eV, it missed the refractive index measured below the gap by 3% on average."}, "notes": ["The onsets share the error of HSE06's gap. In our one test on a magnet of a 4d or 5d metal HSE06's gap was about 2 eV wider than the measured one, and in 44 magnetic insulators of 3d metals it missed by 0.7 eV on average.", "Coordinates of k are in the reciprocal axes of the conventional cell.", "The remaining notes are on the crystal's structure and ground state.", "r²SCAN can choose the wrong magnetic order, or give one to a crystal that really has none."], "caution": "Some of these results are doubtful; see the notes after them.", "structure": {"cell": {"a": 9.764, "b": 10.202, "c": 6.924, "beta": 95.08}, "sites": [["Li", "4e", 0, 0.7392, 0.25], ["Ba", "4e", 0, 0.1074, 0.25], ["Ba", "8f", 0.1742, 0.4289, 0.3917], ["Tc", "4c", 0.25, 0.25, 0], ["O", "8f", 0.067, 0.3399, 0.0325], ["O", "8f", 0.1428, 0.0951, 0.9136], ["O", "8f", 0.2347, 0.3136, 0.7334]], "relaxed_in": "r²SCAN", "starting_structure": "a guess, made by putting other elements into another crystal's structure, and relaxing or resizing it with learned potentials"}, "values": {"refractive_index_at_long_wavelengths": 2.25, "electronic_permittivity": 5.09, "refractive_index_at_589_nm": 1.17, "refractive_index_at_589_nm_by_polarisation": {"at 42° from a": 0.12, "along b": 1.58, "at 36° from c": 1.8}, "birefringence_at_long_wavelengths": 0.23, "birefringence_at_589_nm": 1.679, "abbe_number": null, "onset_of_direct_absorption_at_1_per_μm_eV": 1.66, "onset_above_band_gap_eV": 0.2, "onset_of_direct_absorption_at_10_per_μm_eV": 1.74, "direct_absorption_at_589_nm_per_μm": 10, "efficiency_of_an_ideal_solar_cell_0.5_μm_thick_by_direct_absorption_percent": 16.2}, "ground_state": {"method": "r²SCAN", "program": "dft", "energy_above_hull_meV_per_atom": 4, "magnetic_order": "ferromagnetic", "kind_of_order_is_decided_in_this_method": false}, "notes_on_the_results": {"notes": ["Every transition is moved up by 1.30 eV, which makes the least direct gap 1.46 eV, as in HSE06. That is also its band gap.", "The transition across r²SCAN's least direct gap, at the zone-boundary point k = (0, 1, 0), is forbidden or nearly so: its Kane energy 2|p|²/m is under 0.01 eV. No transition at that point up to 3.0 eV higher has a mean Kane energy of 1 eV.", "The polarisations' onsets lie close together: their spread, from where one reaches 1 per μm to where all do, is 0.03 eV.", "Up to 8 eV, the mean ε₂, smoothed by 0.1 eV, has peaks of 6.5 at 1.9 eV, 4.2 at 5.1 eV and 4.8 at 8.0 eV.", "Light of 589 nm lies above the direct gap, so the index there is the real part of a complex one, which we haven't tested and which can change fast with the wavelength. The mean index doesn't rise from 656 nm to 486, where it is 2.44 and 1.99, so it has no Abbe number.", "The mean indices, the absorption, its onsets and the efficiency are from n and k averaged over the three principal polarisations, whose permittivities are the eigenvalues of the complex tensor. The electronic permittivity is the mean of those eigenvalues in the static limit, and so needn't be the mean index squared. At 589 nm the three polarisations have indices of 0.12, 1.58 and 1.80, and coefficients 4πk/λ of 28, 1.7 and 0.72 per μm. Where the polarisations differ much, a real film or powder can be far from their mean, depending on its grains' size and orientation. For the first polarisation, ε₁ is negative, and a flat face would reflect 84% of the light, so the coefficient says how fast light dies away inside the crystal, and not how much of a beam is absorbed. Strong transitions at lower photon energies push at least one polarisation's ε₁ near or below zero there. Local fields and those transitions' lifetimes would move and weaken that resonance, so the values at this wavelength are only rough.", "Sunlight (AM1.5G) offers 30.4 mA/cm² above the band gap of 1.46 eV, of which a film 500 nm thick on a mirror, with no reflection at its front, absorbs 15.3. With only the radiative loss of a perfect absorber with that gap, a film's efficiency would be 16.2%. That is as uncertain as the absorption near the edge.", "The shift exceeds the gap that it corrects, so the strength of the absorption near the edge is uncertain. Where that absorption is strong, the index is uncertain too, even at long wavelengths. In a magnet one shift for all transitions is crude, and those within an ion's own shell, which colour many such crystals, are missing.", "HSE06 can hold up moments and open a false gap in a compound of a 4d or 5d metal that is really a metal, as many ruthenates and molybdates are.", "The remaining notes are on the crystal's structure and ground state.", "The crystal's relaxation began in space group R-3c with 22 atoms in the primitive cell, and didn't keep that symmetry.", "Without a U, the gap in r²SCAN of a compound with moments on an open d shell can be several times too narrow."]}, "run_times": {"this_property": ["HSE06 single point with band energies (22 atoms, 3×3×3 k-mesh, bands at 5 k-points, spin-polarised): 32 s on 16 vCPUs (AMD EPYC).", "r²SCAN single point with independent-particle optics (22 atoms, 120 k-points, 60-point k-mesh for the optics, 197 bands, k·p interpolation between the k-points, spin-polarised): 1.8 min on 16 vCPUs (Intel Xeon).", "r²SCAN single point with independent-particle optics (22 atoms, 120 k-points, 1 k-point for the optics, 66 empty bands, spin-polarised): 88 s on 16 vCPUs (Intel Xeon).", "Together these used 60 vCPU-minutes."]}}